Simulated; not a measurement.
{"formula": "Ba2Pt4AgIn3", "space_group": "P-4m2", "property": "electric field gradients and quadrupole couplings", "method": {"name": "r²SCAN", "program": "dft", "known_error": "These runs use's own PAW data, which differ from the ground state's."}, "notes": ["The gradients are for atoms at rest. Vzz is the tensor's principal value of largest size. A coupling is the size of eQVzz/h, for the isotope's tabulated quadrupole moment Q (Stone, IAEA, INDC(NDS)-0833, 2021). A site's number counts its element's sites in the structure's order.", "Spin–orbit coupling is left out, which can move the gradients at and beside Pt and In. In our tests it moved some heavy elements' by next to nothing, and Bi's in Bi₂Se₃ by over half."], "caution": "Some of these results are doubtful; see the notes after them.", "structure": {"cell": {"a": 4.727, "c": 10.798}, "sites": [["Ba", "2g", 0, 0.5, 0.2468], ["Pt", "1a", 0, 0, 0], ["Pt", "1b", 0.5, 0.5, 0], ["Pt", "2g", 0, 0.5, 0.6338], ["Ag", "1c", 0.5, 0.5, 0.5], ["In", "1d", 0, 0, 0.5], ["In", "2g", 0, 0.5, 0.881]], "relaxed_in": "r²SCAN", "starting_structure": "a calculated one from the Alexandria database"}, "values": {"sites": {"Ba": {"Vzz_1e21_V_per_m2": -0.92, "asymmetry": 0.44, "isotope": "137Ba", "quadrupole_coupling_size_MHz": 5.25, "highest_NQR_line_MHz": 2.71}, "Pt1": {"Vzz_1e21_V_per_m2": 16.2, "asymmetry": 0.0, "Vzz_axis": "along c"}, "Pt2": {"Vzz_1e21_V_per_m2": 19.7, "asymmetry": 0.0, "Vzz_axis": "along c"}, "Pt3": {"Vzz_1e21_V_per_m2": -12.3, "asymmetry": 0.44, "Vzz_axis": "along c (towards a neighbouring In)"}, "Ag": {"Vzz_1e21_V_per_m2": 2.95, "asymmetry": 0.0}, "In1": {"Vzz_1e21_V_per_m2": 1.11, "asymmetry": 0.0, "isotope": "115In", "quadrupole_coupling_size_MHz": 20.7, "highest_NQR_line_MHz": 3.44}, "In2": {"Vzz_1e21_V_per_m2": -6.73, "asymmetry": 0.17, "isotope": "115In", "quadrupole_coupling_size_MHz": 126, "highest_NQR_line_MHz": 20.9}}}, "ground_state": {"method": "r²SCAN", "program": "dft", "energy_above_hull_meV_per_atom": 38, "magnetic_order": "none"}, "notes_on_the_results": {"notes": ["By Löwdin's projections in the DFT code, Pt1's d orbitals hold 9.16 electrons, and dxy + dx²−y² − (dxz + dyz)/2 − dz² is −0.06, with z along the axis of Vzz; Pt2's d orbitals hold 9.17 electrons, and dxy + dx²−y² − (dxz + dyz)/2 − dz² is −0.06, with z along the axis of Vzz; Pt3's d orbitals hold 9.21 electrons, and dxy + dx²−y² − (dxz + dyz)/2 − dz² is +0.04, with z along the axis of Vzz. These counts move charge from anions to cations, so they compare only between sites with like neighbours, and to about 0.03 electron. A positive imbalance makes Vzz more positive, but uneven p orbitals, which aren't counted, often outweigh it.", "The gradient at Pt1, Pt2 and Pt3 is what is left of large parts that cancel.", "At Ba, Ag, In1 and In2, a coarser mesh of k-points may change the gradient by up to a quarter, or by 0.04 × 10²¹ V/m² where it is small.", "We haven't compared a gradient at Pt1, Pt2 and Pt3 with measurement, so the known error doesn't cover it."]}, "run_times": {"this_property": ["r²SCAN single point with electric field gradients (10 atoms, 1,620 k-points): 93 s on 4 vCPUs (Intel Xeon).", "r²SCAN single point with electric field gradients on a coarser k-mesh as a check (10 atoms, 768 k-points): 29 s on 4 vCPUs (Intel Xeon).", "r²SCAN single point (10 atoms, 384 k-points): 54 s on 4 vCPUs (AMD EPYC).", "Together these used 12 vCPU-minutes."]}}